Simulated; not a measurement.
{"formula": "TiVRu2", "space_group": "Fm-3m", "property": "orbital make-up of the electronic states", "method": {"name": "r²SCAN, with Löwdin's projections of the states", "program": "our DFT code", "known_error": "In our tests on 61 crystals, our DFT code and VASP agreed within 0.05 eV on a centre and 1 point on a share nine times in ten, but another choice of orbitals often changes a share by 10 to 60% of itself, and typically moves a centre by 0.1 eV, or by 0.3 for an early metal's d and 0.7 for a metal's p."}, "notes": ["Our DFT code projects the states on free atoms' orbitals, made orthogonal by Löwdin's method, and our own script averages over energy, so counts and shares are approximate.", "A shell's centre is the mean energy of the middle 80% of its filled states, over all its element's atoms, and its marks are the means around their 10% and 90% points. Its count includes its share of the bonds, so a formally empty shell has one too.", "Energies are from the Fermi level, and states are counted down to −12 eV, or −17 for Ti 3d and V 3d. A shell may have gaps between its marks, so its centre is a mean and needn't be a level. Weight in a distant band can pull a mark far out, and the centre too.", "Densities of states are of both spins, and are converged to about 5%, except beside narrow peaks and in dips. Those at the Fermi level are averaged over about 0.1 eV, so beside a steep edge they take in its tail.", "The rest of the states lies in shells that aren't named, such as most elements' outer s, or in no orbital, as between the atoms. Most metals' empty p shells aren't projected on, so their neighbours' counts and shares take in part of that weight.", "The remaining notes are on the crystal's structure and ground state.", "r²SCAN can give a metal moments that are too large, or that the real one lacks, and can choose the wrong order."], "caution": "The crystal's structure or ground state is in some doubt; see the notes after the results.", "values": {"filled_shells": {"Ti 3d": {"electrons_per_atom": 2.8, "centre_eV": -3.08, "lower_mark_eV": -5.0, "upper_mark_eV": -1.0}, "V 3d": {"electrons_per_atom": 3.7, "centre_eV": -2.77, "lower_mark_eV": -4.8, "upper_mark_eV": -0.5}, "Ru 4d": {"electrons_per_atom": 7.3, "centre_eV": -3.44, "lower_mark_eV": -5.1, "upper_mark_eV": -1.8}}, "states_at_the_fermi_level_per_eV_per_atom": 0.72, "mean_states_per_eV_per_atom_in_ranges_from_the_fermi_level": {"−1.5 to 0 eV": 0.42, "−0.3 to 0 eV": 0.6, "0 to 0.3 eV": 0.98, "0 to 1.5 eV": 1.7}, "shares_at_the_fermi_level_percent": {"V 3d": 53, "Ru 4d": 26, "Ti 3d": 15, "the rest": 6}, "states_at_the_fermi_level_per_eV_per_atom_of_its_element": {"Ti 3d": 0.43, "V 3d": 1.51, "Ru 4d": 0.38}}, "structure": {"cell": {"a": 6.056}, "sites": [["Ti", "4a", 0, 0, 0], ["V", "4b", 0.5, 0.5, 0.5], ["Ru", "8c", 0.25, 0.25, 0.25]], "relaxed_in": "r²SCAN", "starting_structure": "a calculated one from the Materials Project"}, "ground_state": {"method": "r²SCAN", "program": "our DFT code", "energy_above_hull_meV_per_atom": 38, "magnetic_order": "antiferromagnetic"}, "notes_on_the_results": {"notes": ["Within 1.5 eV of the Fermi level the density of states, per eV and atom and averaged over about 0.1 eV, is highest (2.67) at +0.55 eV. It stays above half of that from +0.33 to +0.97 eV. Within 1.5 eV of the Fermi level it is lowest (0.13) at −0.60 eV.", "The remaining notes are on the crystal's structure and ground state.", "In its magnetic order, a distortion strains the crystal by up to 0.4%, which is averaged out in the structure that is given."]}, "run_times": {"this_property": ["Our DFT code, r²SCAN single point with density of states (8 atoms, 384 k-points, 2,475-point k-mesh for the density of states, spin-polarised): 30 s on 16 vCPUs (AMD EPYC)."]}}